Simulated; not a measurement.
{"formula": "TiPt8", "space_group": "I4/mmm", "property": "phonon-limited electrical resistivity", "method": {"name": "Harmonic phonons and their coupling to the electrons by linear response in r²SCAN, without spin–orbit coupling, and then the Boltzmann equation, whose result our own script scales to the converged plasma energy", "program": "dft", "known_error": "In our tests it gave 0.35 to 1.6 times the measured resistivities of 37 compounds, and typically 0.85 times."}, "notes": ["The mesh of phonons stands for a supercell 12 Å wide. The electrons' smearing of 0.4 eV, with which the phonons were calculated, can hide a weak charge-density wave. For the sums over the Fermi surface, the phonons and their coupling were interpolated onto a much denser mesh.", "The resistivity that is given without an axis is the inverse of the conductivity's mean over directions, the mean free path is a mean too, and the plasma energy a root mean square.", "Spin–orbit coupling is left out, which may matter with Pt.", "In our tests on 20 superconductors, λ in r²SCAN was typically 1.5 times the value inferred from experiment."], "caution": "Some of these results are doubtful; see the notes after them.", "values": {"resistivity_300K_microohm_cm": 12, "resistivity_by_axis_300K_microohm_cm": {"a": 13, "c": 11}, "resistivity_rise_300K_percent_per_K": 0.35, "resistivity_77K_microohm_cm": 2.3, "resistivity_of_8nm_wire_along_best_of_three_axes_300K_microohm_cm": 21, "current_weighted_mean_free_path_300K_nm": 7.8, "drude_lifetime_300K_fs": 11, "electronic_thermal_conductivity_by_wiedemann_franz_300K_W_per_m_K": 60, "plasma_energy_eV": 6.0, "plasma_energy_by_axis_eV": {"a": 5.8, "c": 6.2}, "root_mean_square_fermi_speed_1e6_m_per_s": 0.46, "states_of_both_spins_at_fermi_level_per_eV_per_atom": 0.96, "electron_phonon_coupling_lambda": 0.36, "transport_electron_phonon_coupling": 0.38, "phonon_energy_below_which_half_of_the_transport_coupling_lies_meV": 13, "phonon_energy_below_which_half_of_the_resistivity_at_77K_lies_meV": 12}, "structure": {"cell": {"a": 8.354, "c": 3.908}, "sites": [["Ti", "2a", 0, 0, 0], ["Pt", "8h", 0.3382, 0.3382, 0], ["Pt", "8i", 0.329, 0, 0]], "relaxed_in": "r²SCAN", "starting_structure": "a measured one from the Crystallography Open Database"}, "ground_state": {"method": "r²SCAN", "program": "dft", "energy_above_hull_meV_per_atom": 0, "magnetic_order": "none"}, "notes_on_the_results": {"notes": ["In μΩ cm, the resistivity is 1207 times the transport coupling, λ_tr, over the square of the plasma energy in eV, times 0.97 for how fully 300 K excites the phonons, and times 0.97 for the rest: the current favours the states that scatter least, and the bands change within kT of the Fermi level. The rise with temperature and the value at 77 K are by Ziman's formula, which at 77 K lay 10 to 80% above the full Boltzmann equation in our tests.", "The wire is a square one along c, the best of three directions at right angles, whose walls scatter every electron diffusely. Wires in other directions may differ: in our two tests on cubic metals, they gave up to 7% more in NiAl, and about twice as much in ReO₃.", "The mean free path isn't scaled to the converged plasma energy, and its convergence with the mesh for the Fermi surface wasn't checked. With an eighth of the points on the mesh for the Fermi surface, the resistivity comes out 1% lower, and the wire's differs by 1%. The full mesh's density of states is within 3% of the converged one. The phonons' own mesh wasn't refined. The phonons were calculated directly at none of the wavevectors that would double the primitive cell, so an instability there could be missed."]}, "run_times": {"this_property": ["r²SCAN single point, 2 runs (9 atoms): 3 s (81 k-points) and 12 s (648 k-points) on 4 vCPUs.", "r²SCAN relaxation (9 atoms, 320 k-points, 4 steps): 15 s on 4 vCPUs (Intel Xeon Platinum 8375C).", "r²SCAN DFPT electron–phonon coupling with its ground state, Boltzmann resistivity and Eliashberg equations (9 atoms, 9×9×9 k-mesh, 3×3×3 q-mesh, 22×22×22 fine k- and q-mesh): 96 min on 60 vCPUs (Intel Xeon).", "Together these used 96 vCPU-hours."]}}